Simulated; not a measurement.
{"formula": "InVTe3", "space_group": "P2_1/m", "property": "band gap", "method": {"name": "HSE06, without phonons or spin–orbit coupling", "program": "dft", "known_error": "In our tests on 44 magnetic insulators of 3d metals, HSE06 missed the measured gap, mostly an edge of absorption, by 0.7 eV on average, and was usually too wide."}, "notes": ["Whether the gap is direct is judged in the zone of the magnetic cell, which is twice as large as the crystal's primitive cell and folds its bands.", "HSE06 can open a false gap in a magnetic chalcogenide, pnictide or intermetallic compound of V, Cr, Fe, Co or Ni that is really a metal, or make a real gap far too wide: in one of our tests three times the measured one.", "HSE06 with spin–orbit coupling isn't set up here for magnets.", "Spin–orbit coupling, which is left out, may change this gap.", "The remaining notes are on the crystal's structure and ground state.", "r²SCAN+rVV10 can choose the wrong magnetic order, or give one to a crystal that really has none."], "structure": {"cell": {"a": 7.367, "b": 4.179, "c": 9.494, "beta": 94.15}, "sites": [["In", "2e", 0.1745, 0.25, 0.4026], ["V", "2e", 0.4158, 0.25, 0.871], ["Te", "2e", 0.0699, 0.25, 0.6886], ["Te", "2e", 0.5239, 0.25, 0.3199], ["Te", "2e", 0.7474, 0.25, 0.9879]], "relaxed_in": "r²SCAN+rVV10", "starting_structure": "a calculated one from the Alexandria database"}, "values": {"band_gap_eV": 0.72, "gap_type": "indirect", "least_direct_gap_eV": 0.81, "band_gap_with_spin_orbit_eV": null}, "ground_state": {"method": "r²SCAN+rVV10", "program": "dft", "energy_above_hull_meV_per_atom": 55, "band_gap_eV": 0.39, "band_gap_with_spin_orbit_eV": 0.39, "magnetic_order": "antiferromagnetic"}, "run_times": {"this_property": ["HSE06 single point with band energies, 2 runs (20 atoms, 18 k-points, bands at 8 k-points, spin-polarised): 75 s to 2.4 min each on 32 vCPUs.", "PBEsol+U single point, 6 runs (20 atoms, 4 k-points, spin-polarised): 7 to 18 s each on 4 vCPUs (Intel Xeon), summing to 90 s.", "PBEsol+U search for the lowest filling of the orbitals (20 atoms, 4 k-points, spin-polarised, light settings): 66 s on 4 vCPUs (Intel Xeon).", "Together these used 2.1 vCPU-hours."]}}